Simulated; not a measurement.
{"formula": "Th(SO4)(OH)2", "space_group": "Pnma", "property": "Raman spectrum", "method": {"name": "harmonic modes at Γ, from force constants, Born charges and Raman tensors by perturbation theory in r²SCAN, with Placzek's formula for a powder's areas at 532 nm and 300 K, off resonance", "program": "The DFT code, with our own scripts for the modes, their symmetries and their areas", "known_error": "In our tests on 40 insulators, half of 110 measured Raman lines were met within 1.4%, and nine in ten within 7%; the line of largest area was the one that is measured strongest in 8 of 10 crystals (whose spectra we took from memory), and no efficiency was set against a measured one."}, "notes": ["Strongest means of largest area. Widths aren't calculated, and a narrow line may stand taller.", "Only a few kinds of bond are examined in naming a mode's motion, so it may also stretch others.", "The vibrations are calculated without spin–orbit coupling, which can shift them with such heavy atoms.", "The remaining notes are on the crystal's structure and ground state.", "The gap in r²SCAN is typically 20 to 30% too narrow, by our tests."], "structure": {"cell": {"a": 11.752, "b": 6.065, "c": 7.11}, "sites": [["Th", "4c", 0.0633, 0.25, 0.1484], ["H", "8d", 0.1603, -0.0178, 0.8338], ["S", "4c", 0.3609, 0.25, 0.948], ["O", "4c", 0.272, 0.25, 0.0956], ["O", "4c", 0.4735, 0.25, 0.0375], ["O", "8d", 0.0881, 0.5023, 0.8979], ["O", "8d", 0.1539, 0.5516, 0.3297]], "relaxed_in": "r²SCAN", "starting_structure": "a measured one from the Crystallography Open Database"}, "values": {"lines_allowed_by_symmetry": 60, "strongest_line_cm-1": 1033, "strongest_line_percent_of_area": 16, "strongest_line_efficiency_1e-9_per_cm_per_sr": 63, "total_efficiency_1e-9_per_cm_per_sr": 390, "lines": [{"frequency_cm-1": 65, "symmetry": "B1g", "area_percent_of_strongest": 2, "kinetic_energy_and_motion": "O 89%; shifts OH groups"}, {"frequency_cm-1": 85, "symmetry": "Ag", "area_percent_of_strongest": 8, "kinetic_energy_and_motion": "Th 87%"}, {"frequency_cm-1": 86, "symmetry": "B2g", "area_percent_of_strongest": 2, "kinetic_energy_and_motion": "Th 82%"}, {"frequency_cm-1": 89, "symmetry": "B3g", "area_percent_of_strongest": "<1", "kinetic_energy_and_motion": "O 92%; shifts OH groups"}, {"frequency_cm-1": 99, "symmetry": "B3g", "area_percent_of_strongest": 2, "kinetic_energy_and_motion": "O 76%, Th 17%; turns SO₄ groups"}, {"frequency_cm-1": 114, "symmetry": "B1g", "area_percent_of_strongest": "<1", "kinetic_energy_and_motion": "O 75%, Th 17%"}, {"frequency_cm-1": 117, "symmetry": "B3g", "area_percent_of_strongest": "<1", "kinetic_energy_and_motion": "O 74%, S 16%"}, {"frequency_cm-1": 122, "symmetry": "Ag", "area_percent_of_strongest": 4, "kinetic_energy_and_motion": "Th 55%, O 35%"}, {"frequency_cm-1": 125, "symmetry": "B2g", "area_percent_of_strongest": "<1", "kinetic_energy_and_motion": "Th 72%, O 24%"}, {"frequency_cm-1": 128, "symmetry": "B1g", "area_percent_of_strongest": 2, "kinetic_energy_and_motion": "O 88%; turns SO₄ groups"}, {"frequency_cm-1": 143, "symmetry": "Ag", "area_percent_of_strongest": 9, "kinetic_energy_and_motion": "O 56%, Th 28%"}, {"frequency_cm-1": 151, "symmetry": "B3g", "area_percent_of_strongest": 1, "kinetic_energy_and_motion": "O 53%, Th 45%"}, {"frequency_cm-1": 156, "symmetry": "B1g", "area_percent_of_strongest": 1, "kinetic_energy_and_motion": "Th 50%, O 46%"}, {"frequency_cm-1": 159, "symmetry": "B2g", "area_percent_of_strongest": "<1", "kinetic_energy_and_motion": "O 87%; shifts OH groups"}, {"frequency_cm-1": 173, "symmetry": "B2g", "area_percent_of_strongest": 11, "kinetic_energy_and_motion": "O 64%, S 21%; shifts SO₄ groups"}, {"frequency_cm-1": 177, "symmetry": "Ag", "area_percent_of_strongest": 32, "kinetic_energy_and_motion": "O 66%, S 25%; shifts SO₄ groups"}, {"frequency_cm-1": 180, "symmetry": "B3g", "area_percent_of_strongest": 21, "kinetic_energy_and_motion": "O 71%, Th 23%"}, {"frequency_cm-1": 183, "symmetry": "B1g", "area_percent_of_strongest": 11, "kinetic_energy_and_motion": "O 65%, S 18%, Th 17%; shifts SO₄ groups"}, {"frequency_cm-1": 194, "symmetry": "Ag", "area_percent_of_strongest": 10, "kinetic_energy_and_motion": "O 79%; shifts OH groups"}, {"frequency_cm-1": 207, "symmetry": "B2g", "area_percent_of_strongest": 1, "kinetic_energy_and_motion": "O 79%"}, {"frequency_cm-1": 217, "symmetry": "B2g", "area_percent_of_strongest": "<1", "kinetic_energy_and_motion": "O 62%, S 19%, Th 19%; shifts SO₄ groups"}, {"frequency_cm-1": 223, "symmetry": "Ag", "area_percent_of_strongest": 11, "kinetic_energy_and_motion": "O 86%; turns SO₄ groups"}, {"frequency_cm-1": 331, "symmetry": "B3g", "area_percent_of_strongest": 2, "kinetic_energy_and_motion": "O 90%; shifts OH groups"}, {"frequency_cm-1": 331, "symmetry": "B1g", "area_percent_of_strongest": 6, "kinetic_energy_and_motion": "O 92%; shifts OH groups"}, {"frequency_cm-1": 364, "symmetry": "Ag", "area_percent_of_strongest": 3, "kinetic_energy_and_motion": "O 92%; shifts OH groups"}, {"frequency_cm-1": 366, "symmetry": "B2g", "area_percent_of_strongest": "<1", "kinetic_energy_and_motion": "O 91%; shifts OH groups"}, {"frequency_cm-1": 422, "symmetry": "B3g", "area_percent_of_strongest": "<1", "kinetic_energy_and_motion": "O 83%; shifts OH groups"}, {"frequency_cm-1": 425, "symmetry": "B1g", "area_percent_of_strongest": 1, "kinetic_energy_and_motion": "O 66%, H 32%; shifts OH groups"}, {"frequency_cm-1": 437, "symmetry": "B3g", "area_percent_of_strongest": 6, "kinetic_energy_and_motion": "O 65%, H 34%; bends SO₄ groups"}, {"frequency_cm-1": 437, "symmetry": "B1g", "area_percent_of_strongest": 12, "kinetic_energy_and_motion": "O 78%, H 22%; bends SO₄ groups"}, {"frequency_cm-1": 438, "symmetry": "Ag", "area_percent_of_strongest": 17, "kinetic_energy_and_motion": "O 97%; bends SO₄ groups"}, {"frequency_cm-1": 445, "symmetry": "B2g", "area_percent_of_strongest": 2, "kinetic_energy_and_motion": "O 98%; bends SO₄ groups"}, {"frequency_cm-1": 458, "symmetry": "B1g", "area_percent_of_strongest": 2, "kinetic_energy_and_motion": "O 58%, H 42%"}, {"frequency_cm-1": 462, "symmetry": "B3g", "area_percent_of_strongest": "<1", "kinetic_energy_and_motion": "O 56%, H 43%"}, {"frequency_cm-1": 465, "symmetry": "Ag", "area_percent_of_strongest": 45, "kinetic_energy_and_motion": "O 91%; shifts OH groups"}, {"frequency_cm-1": 467, "symmetry": "B2g", "area_percent_of_strongest": 4, "kinetic_energy_and_motion": "O 90%; shifts OH groups"}, {"frequency_cm-1": 543, "symmetry": "Ag", "area_percent_of_strongest": 8, "kinetic_energy_and_motion": "H 75%, O 21%; turns OH groups"}, {"frequency_cm-1": 577, "symmetry": "B2g", "area_percent_of_strongest": 5, "kinetic_energy_and_motion": "H 57%, O 34%; turns OH groups"}, {"frequency_cm-1": 596, "symmetry": "B3g", "area_percent_of_strongest": 10, "kinetic_energy_and_motion": "O 64%, S 24%; bends SO₄ groups"}, {"frequency_cm-1": 604, "symmetry": "B1g", "area_percent_of_strongest": "<1", "kinetic_energy_and_motion": "O 73%, S 25%; bends SO₄ groups"}, {"frequency_cm-1": 608, "symmetry": "Ag", "area_percent_of_strongest": 9, "kinetic_energy_and_motion": "O 65%, S 23%; bends SO₄ groups"}, {"frequency_cm-1": 618, "symmetry": "B2g", "area_percent_of_strongest": 11, "kinetic_energy_and_motion": "O 69%, S 20%; bends SO₄ groups"}, {"frequency_cm-1": 618, "symmetry": "Ag", "area_percent_of_strongest": 4, "kinetic_energy_and_motion": "O 74%, S 21%; bends SO₄ groups"}, {"frequency_cm-1": 642, "symmetry": "B2g", "area_percent_of_strongest": 1, "kinetic_energy_and_motion": "O 64%, H 19%, S 17%; bends SO₄ groups"}, {"frequency_cm-1": 720, "symmetry": "B1g", "area_percent_of_strongest": 4, "kinetic_energy_and_motion": "H 91%; turns OH groups"}, {"frequency_cm-1": 726, "symmetry": "B3g", "area_percent_of_strongest": "<1", "kinetic_energy_and_motion": "H 84%, O 15%; turns OH groups"}, {"frequency_cm-1": 797, "symmetry": "Ag", "area_percent_of_strongest": 8, "kinetic_energy_and_motion": "H 84%, O 16%; turns OH groups"}, {"frequency_cm-1": 839, "symmetry": "B2g", "area_percent_of_strongest": 3, "kinetic_energy_and_motion": "H 89%; turns OH groups"}, {"frequency_cm-1": 1028, "symmetry": "B2g", "area_percent_of_strongest": "<1", "kinetic_energy_and_motion": "O 98%; stretches S–O symmetrically"}, {"frequency_cm-1": 1033, "symmetry": "Ag", "area_percent_of_strongest": 100, "kinetic_energy_and_motion": "O 100%; stretches S–O symmetrically"}, {"frequency_cm-1": 1073, "symmetry": "Ag", "area_percent_of_strongest": 37, "kinetic_energy_and_motion": "O 54%, S 44%; stretches S–O antisymmetrically"}, {"frequency_cm-1": 1088, "symmetry": "B3g", "area_percent_of_strongest": 62, "kinetic_energy_and_motion": "O 55%, S 44%; stretches S–O antisymmetrically"}, {"frequency_cm-1": 1094, "symmetry": "B1g", "area_percent_of_strongest": 6, "kinetic_energy_and_motion": "O 55%, S 44%; stretches S–O antisymmetrically"}, {"frequency_cm-1": 1124, "symmetry": "B2g", "area_percent_of_strongest": 10, "kinetic_energy_and_motion": "O 56%, S 44%; stretches S–O antisymmetrically"}, {"frequency_cm-1": 1140, "symmetry": "Ag", "area_percent_of_strongest": 10, "kinetic_energy_and_motion": "O 54%, S 45%; stretches S–O antisymmetrically"}, {"frequency_cm-1": 1177, "symmetry": "B2g", "area_percent_of_strongest": 20, "kinetic_energy_and_motion": "O 56%, S 43%; stretches S–O antisymmetrically"}, {"frequency_cm-1": 3713, "symmetry": "B1g", "area_percent_of_strongest": 2, "kinetic_energy_and_motion": "H 94%; stretches O–H"}, {"frequency_cm-1": 3715, "symmetry": "B3g", "area_percent_of_strongest": 5, "kinetic_energy_and_motion": "H 94%; stretches O–H"}, {"frequency_cm-1": 3723, "symmetry": "Ag", "area_percent_of_strongest": 64, "kinetic_energy_and_motion": "H 94%; stretches O–H"}, {"frequency_cm-1": 3737, "symmetry": "B2g", "area_percent_of_strongest": 6, "kinetic_energy_and_motion": "H 94%; stretches O–H"}], "optical_modes_by_where_symmetry_allows_them": {"Raman": "17Ag + 13B1g + 17B2g + 13B3g", "infrared": "16B1u + 12B2u + 16B3u", "neither Raman nor infrared": "13Au"}, "mean_electronic_permittivity": 2.83}, "ground_state": {"method": "r²SCAN", "program": "dft", "energy_above_hull_meV_per_atom": 0, "magnetic_order": "none"}, "notes_on_the_results": {"notes": ["In the vibration at 1033 cm⁻¹, with the largest move of an atom taken as 0.1 Å, the first-order changes of length include +0.08 to +0.10 Å for S–O (1.47 to 1.48 Å long) and −0.09 to 0.00 Å for Th–O (2.35 to 2.48 Å long, and changing most at 2.48).", "For the three strongest lines, the sites with at least 15% of the kinetic energy are: O4 (56%), O1 (23%) and O2 (20%) in the Ag line at 1033 cm⁻¹; H (94%) in the Ag line at 3723 cm⁻¹; O4 (55%) and S (44%) in the B3g line at 1088 cm⁻¹. An element's sites are numbered in the structure's order.", "A separate calculation of its harmonic spectrum, by frozen waves, found no imaginary mode at its own wavevectors."]}, "run_times": {"this_property": ["r²SCAN DFPT Γ-point phonons, permittivity and Born charges with their ground state (40 atoms, 16 k-points, further k-points of its own for the field's response): 79 s on 16 vCPUs (AMD EPYC).", "r²SCAN DFPT Raman tensors and χ⁽²⁾ with their ground state (40 atoms, 18 k-points, further k-points of its own for the field's response): 2.3 min on 16 vCPUs (Intel Xeon).", "Together these used 58 vCPU-minutes."]}}